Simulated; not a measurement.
{"defect": "a vacancy of O", "place": "0.8 Å into the β-Ga₂O₃ from interface 1, β-Ga₂O₃(010) under amorphous SiO₂", "stack": "amorphous SiO₂ on β-Ga₂O₃(010)", "series": ["the O vacancy in a stack of amorphous SiO₂ on β-Ga₂O₃(010), by its depth at interface 1, β-Ga₂O₃(010) under amorphous SiO₂"], "model": "The clean cell has 280 atoms and is 12.2 × 11.6 Å in the plane. It repeats 12 Å of β-Ga₂O₃ and 13 Å of amorphous SiO₂, with no vacuum. The periodic stack has 12 Å of β-Ga₂O₃(010), at its own lattice, and 13 Å of amorphous SiO₂, with two abrupt interfaces and no hydrogen. The glass was melted and quenched between the crystal's faces, with springs to keep the crystal whole, on the learned potential NEP89, and then annealed on the learned potential PET-MAD, while a restraint kept the layers from polarising along the normal. This one was chosen from 10 that r²SCAN relaxed, by their energies, gaps, built-in fields and odd coordinations. r²SCAN aged it by keeping whichever of 350 local disturbances lowered it, and relaxed its atoms and its period. In r²SCAN the clean stack has filled states on the interfaces' O up to 0.9 eV over the crystal's valence edge, which can take a hole from a defect. It is one model of many possible local structures.", "method": "Plane-wave PAW DFT in our DFT code, with waves that fade out about a cutoff of 510 eV and end at 561, the one k-point (¼, ¼, ¼) and 0.01 eV of Gaussian smearing. The meta-GGA r²SCAN and the screened hybrid HSE06 each relaxed all the atoms, at a fixed lattice. The learned potential PET-MAD, which knows no charge, relaxed 52 starts near this site and proposed 18 forms. Rough neutral single points, and then the relaxed states' orbitals, suggested which charges could be stable with the Fermi level between about -0.5 and 5.8 eV on HSE06's scale below. No charge past ±4 was tried, nor past ±2 in a cell that differs from the clean one only by an O atom or an added H. r²SCAN relaxed the likeliest forms, and some that were built by rule, with the charge +2, +1 or 0. In each charge that it held, it also relaxed any new form among the lowest two that another learned potential found from those forms and 32 or more distortions. That search had two rounds, whose starts and forms are counted together, repeats included. The second had more and other distortions, and handed up to twice as many forms to r²SCAN. HSE06 relaxed the lowest of them and further starts, with the charge +2, +1 or 0. Each charge's lowest state was then solved again, in every functional, with a free spin and a search for lower electronic states. A charge counts only if it stays at the defect. Its periodic images are removed by this study's own solution of Komsa and Pasquarello's model, with a Gaussian charge and a fitted dipole between layers of calculated permittivity, lined up at the far atoms. As a check, HSE06 relaxed each state again in a cell of twice the area, without that search. A layer's band edges are calculated apart, in the same functional on a k-mesh, and lined up by the potential at its inner atoms. They are the bulk material's, and lack a thin layer's confinement, though a monolayer's are those of the lone sheet. A crystal's have r²SCAN's shift from spin–orbit coupling, which nothing else has, and a glass's lie in the tails of its bands. No energy has vibrations or temperature.", "known_errors": "Against 10 measured levels of dangling bonds at Si and SiC under SiO₂, HSE06 was 0.58 eV off on average (28% of the gap). That failed our check, as it did no better between like cases than predicting no change. On Si its +1/0 levels were on average 0.31 eV too low (28%), and its 0/−1 levels 0.13 eV too high (12%). On SiC those of a C adatom over a second-layer C, which may not be the measured centre, were 2.01 eV too high (62%). Against 46 measured levels of main-group defects in bulk crystals, placed in the middle of such stacks' channels, HSE06 gave a value for 43, and was 0.13 eV off on average (7% of the gap). That missed our marks, but beat predicting no change between like cases. Against 24 measured levels of transition metals placed likewise, HSE06 was 0.18 eV off on average (13% of the gap). That passed our check. Against 9 measured levels in insulators, which are less surely assigned, HSE06 gave a value for 7, and was 0.54 eV off on average (8% of the insulator's calculated gap), mostly too low. That missed our marks, but beat predicting no change between like cases. Against 36 measured valence offsets at insulators, HSE06 was 0.73 eV off on average (36% of their size), mostly too low. That missed our marks, but beat predicting no change between like cases. HSE06's isotropic hyperfine couplings were a median of 22% from 9 measured ones. That missed our marks, but beat predicting no change between like cases. This stack's HSE06 barrier for holes from β-Ga₂O₃ into amorphous SiO₂, as a mean over its interfaces, is 0.86 eV (86%) under the median of 3 laboratories' measurements, which span 0.8 eV. A 4×4 k-mesh moved r²SCAN's formation energies of seven defects by up to 0.03 eV (about 1%) in a stack on Si that is 12 Å wide, and a Si vacancy's by 0.18 eV (about 5%) in one of 11 Å. The search for forms had one round unless the method says two, and it can miss a lower one, above all in a glass. After one round, a harder search put some charge over 0.1 eV lower in r²SCAN in 18 of 70 random defects, by 0.55 eV on average (19% of those formation energies) and up to 1.3. After two, a third round did so in 8 of 50 others, by 0.47 eV on average (23% of those formation energies) and up to 1.0. A state with fewer than two unpaired electrons had our DFT code's light search for lower electronic states, and its standard one lowered none of 180 such states. In 139 defects, VASP's r²SCAN levels on the same structures differed by 0.02 eV on average (0.8% of the first layer's HSE06 gap).", "notes": ["In HSE06's charge +2 the stack has rebonded well beyond the defect, and an atom over 5 Å away has moved by over 1 Å. Its energy and levels include that rearrangement."], "conventions": "Edges, levels and orbitals count from each functional's own valence edge of β-Ga₂O₃, where that layer comes nearest to the defect. A formation energy has the Fermi level there, and exchanges atoms with O₂ molecules. Atoms keep their numbers in the clean stack. The near atoms' places count from the defect's centre, with z across the layers. Each is at its periodic image nearest that, so a bond may cross the cell's edge. An IAO charge is an atom's charge in our DFT code's intrinsic atomic orbitals. A distortion includes any shift of whole layers against each other, which so small a cell can exaggerate.", "the_site_in_the_clean_stack_in_HSE06": {"atoms": [{"atom": "O229", "bonds_angstrom": ["Si 1.675", "Ga 1.869", "Ga 1.977"], "bond_angles_degrees": [111.6, 118.4, 130.0], "iao_charge": -0.81}], "distances_between_its_neighbours_angstrom": [2.93, 3.3, 3.31]}, "band_edges_eV": {"HSE06": {"β-Ga₂O₃": {"valence": 0.0, "conduction": 4.19}, "amorphous SiO₂": {"valence": -0.53, "conduction": 6.94}}, "HISS": {"β-Ga₂O₃": {"valence": 0.0, "conduction": 5.35}, "amorphous SiO₂": {"valence": -0.55, "conduction": 7.99}}, "TASK": {"β-Ga₂O₃": {"valence": 0.0, "conduction": 4.22}, "amorphous SiO₂": {"valence": -0.61, "conduction": 7.89}}, "r²SCAN": {"β-Ga₂O₃": {"valence": 0.0, "conduction": 3.02}, "amorphous SiO₂": {"valence": -0.53, "conduction": 5.83}}, "G₀W₀ from HSE06, in the bulk crystal, on HSE06's scale, with no like correction to the defect's levels": {"known_error": "G₀W₀'s edges aren't shown to be better than the hybrids'. It has no vertex terms or vibrations, its gap of Si is 1.41 eV, or 26% over the 1.12 measured at room temperature, and a start from r²SCAN made seven crystals' gaps 6 to 15% narrower.", "β-Ga₂O₃": {"valence": -1.09, "conduction": 4.38}}}, "lowest held charges as the Fermi level rises through the gap of β-Ga₂O₃": {"HSE06": ["+2", "0"], "HISS": ["+2", "0"], "TASK": ["+2", "+1", "0"], "r²SCAN": ["+2", "0"]}, "charge_transition_levels": [{"charges": "+2/+1", "eV": {"HSE06": 3.16, "HISS": 3.93, "TASK": 2.19, "r²SCAN": 2.19}, "against β-Ga₂O₃": {"in the gap": ["HSE06", "HISS", "TASK", "r²SCAN"]}, "in_HSE06": {"both_charges_can_be_the_lowest": false, "mass_weighted_distortion_angstrom_root_u": 9.4, "note": "The two charges differ in their bonds, so the distortion and any relaxation energy include that rebonding, which may have a barrier.", "from the edges of β-Ga₂O₃, eV": {"over_valence": 3.16, "under_conduction": 1.04}, "from the edges of amorphous SiO₂, eV": {"over_valence": 3.69, "under_conduction": 3.79}, "at the fixed atoms of charge +1": {"vertical_level_eV": 1.23, "relaxation_energy_eV": 1.93}, "eV in a cell of twice the area": 3.16}}, {"charges": "+2/0", "eV": {"HSE06": 3.01, "HISS": 3.68, "TASK": 2.27, "r²SCAN": 2.06}, "against β-Ga₂O₃": {"in the gap": ["HSE06", "HISS", "TASK", "r²SCAN"]}, "in_HSE06": {"both_charges_can_be_the_lowest": true, "mass_weighted_distortion_angstrom_root_u": 18.4, "note": "The two charges differ in their bonds, so the distortion and any relaxation energy include that rebonding, which may have a barrier.", "from the edges of β-Ga₂O₃, eV": {"over_valence": 3.01, "under_conduction": 1.18}, "from the edges of amorphous SiO₂, eV": {"over_valence": 3.54, "under_conduction": 3.93}, "eV in a cell of twice the area": 3.03}}, {"charges": "+1/0", "eV": {"HSE06": 2.86, "HISS": 3.43, "TASK": 2.36, "r²SCAN": 1.92}, "against β-Ga₂O₃": {"in the gap": ["HSE06", "HISS", "TASK", "r²SCAN"]}, "in_HSE06": {"both_charges_can_be_the_lowest": false, "mass_weighted_distortion_angstrom_root_u": 15.4, "note": "The two charges differ in their bonds, so the distortion and any relaxation energy include that rebonding, which may have a barrier.", "from the edges of β-Ga₂O₃, eV": {"over_valence": 2.86, "under_conduction": 1.33}, "from the edges of amorphous SiO₂, eV": {"over_valence": 3.39, "under_conduction": 4.08}, "at the fixed atoms of charge +1": {"vertical_level_eV": 4.28, "relaxation_energy_eV": 1.42}, "at the fixed atoms of charge 0": {"vertical_level_eV": 0.78, "relaxation_energy_eV": 2.08}, "eV in a cell of twice the area": 2.89}}], "U = E(q+1) + E(q−1) − 2E(q), in eV, by q": {"+1": {"HSE06": -0.29, "HISS": -0.5, "TASK": 0.17, "r²SCAN": -0.27}}, "charge_states": [{"charge": "+2", "formation_energy_eV": {"HSE06": -0.85, "HISS": -1.76, "r²SCAN": 1.17}, "in_HSE06": {"net_spin_moment_mu_B": 0, "atoms": [{"atom": "Si192", "bonds_angstrom": {"O216": 1.559, "O270": 1.617, "O242": 1.644, "O260": 1.774}, "bond_angles_degrees": [85.5, 101.3, 109.9, 116.0, 116.4, 123.4], "iao_charge": 1.79, "iao_charge_in_the_clean_stack": 1.79}, {"atom": "Ga53", "bonds_angstrom": {"O116": 1.789, "O113": 1.8, "O108": 1.846, "O270": 1.983}, "bond_angles_degrees": [79.5, 102.1, 102.6, 106.2, 129.9, 139.8], "iao_charge": 1.16, "iao_charge_in_the_clean_stack": 1.15}, {"atom": "Ga58", "bonds_angstrom": {"O222": 1.814, "O120": 1.885, "O260": 1.895, "O134": 1.953, "O205": 2.145}, "iao_charge": 1.16, "iao_charge_in_the_clean_stack": 1.16}, {"atom": "Ga59", "bonds_angstrom": {"O258": 1.783, "O125": 1.834, "O137": 1.894, "O156": 1.92}, "bond_angles_degrees": [87.7, 100.5, 103.2, 109.2, 122.5, 134.4], "iao_charge": 1.16, "iao_charge_in_the_clean_stack": 1.16}, {"atom": "O126", "bonds_angstrom": {"Ga45": 1.88, "Ga52": 1.885, "Ga61": 1.9}, "bond_angles_degrees": [114.5, 118.3, 126.5], "iao_charge": -0.77, "iao_charge_in_the_clean_stack": -0.78}, {"atom": "Ga61", "bonds_angstrom": {"O146": 1.814, "O156": 1.824, "O126": 1.9, "O238": 2.068}, "bond_angles_degrees": [84.5, 90.3, 103.9, 106.2, 122.8, 144.7], "iao_charge": 1.18, "iao_charge_in_the_clean_stack": 1.19}, {"atom": "O157", "bonds_angstrom": {"Si178": 1.636, "Si162": 1.677}, "bond_angles_degrees": [136.5], "iao_charge": -0.89, "iao_charge_in_the_clean_stack": -0.83}, {"atom": "O270", "bonds_angstrom": {"Si192": 1.617, "Ga53": 1.983, "Ga62": 2.027}, "bond_angles_degrees": [94.1, 119.0, 145.0], "iao_charge": -0.82, "iao_charge_in_the_clean_stack": -0.83}], "distances_across_the_defect_angstrom": {"Si192–Ga53": 3.11, "Si192–Ga58": 3.18, "Ga53–Ga58": 3.56}, "new_bonds_angstrom": {"Ga3–O254": 2.26, "Ga53–O270": 1.98, "Ga58–O205": 2.15, "Ga61–O126": 1.9, "Ga61–O238": 2.07, "Si192–O260": 1.77}, "broken_bonds_angstrom": {"Ga59–O126": 3.08, "Ga61–O157": 2.37, "Ga61–O270": 3.68}, "largest_move_of_a_host_atom_angstrom": {"within 5 Å": 1.41, "beyond": 1.18}, "included_correction_for_periodic_images_eV": 0.51, "near_atoms_angstrom": {"O270": [1.44, -0.35, 0.28], "Si192": [0.64, 0.39, 1.48], "O260": [-0.95, -0.39, 1.38], "Ga53": [1.21, 0.29, -1.58], "Ga58": [-2.02, -0.18, -0.17], "O216": [0.67, 1.94, 1.25], "O120": [-1.35, -1.47, -1.36], "O205": [-1.97, 1.93, 0.21], "O113": [1.61, 2.04, -1.44], "O108": [0.02, 0.14, -2.98], "O151": [0.74, -2.96, 0.17], "O242": [0.75, -0.3, 2.96], "O134": [-2.44, 0.79, -1.81], "O116": [2.28, -1.11, -1.85], "Ga62": [2.38, -2.06, -0.27], "Si169": [-0.76, -0.94, 3.01], "Ga49": [-0.39, -3.02, -1.43], "O222": [-3.77, -0.66, -0.11], "O156": [4.36, 1.23, 0.07], "O146": [4.17, -1.96, -0.04], "Ga52": [-4.42, 0.49, -1.59], "O137": [-4.61, 1.88, 0.04], "Ga61": [5.12, -0.43, 0.2], "Ga45": [5.0, -0.22, -2.97], "O157": [5.6, 0.4, 2.36], "O126": [6.06, -0.13, -1.43], "Si162": [5.26, 1.9, 3.04], "Si178": [-5.81, -0.93, 2.8], "O238": [6.39, -1.62, 1.3], "Ga59": [-6.41, 2.44, 0.25], "O258": [-6.66, 3.0, 1.93], "O125": [-6.84, 3.1, -1.4]}}, "change of HSE06's formation energy in a cell of twice the area, eV": -0.04, "higher_forms_without_the_electronic_search": {"HSE06": [{"eV_higher": 0.08, "net_spin_moment_mu_B": 0, "new_bonds_angstrom": {"Ga53–O89": 2.1, "Ga58–O205": 2.12, "Ga61–O126": 1.93, "Ga61–O238": 2.2, "Si192–O260": 1.83}, "broken_bonds_angstrom": {"Ga59–O126": 2.98, "Ga61–O270": 3.1}}], "r²SCAN": [{"eV_higher": 0.06, "net_spin_moment_mu_B": 0, "new_bonds_angstrom": {"Ga53–O89": 2.12, "Ga58–O205": 2.13, "Ga61–O126": 1.93, "Si192–O260": 1.84}, "broken_bonds_angstrom": {"Ga59–O126": 2.97, "Ga61–O270": 2.95}}, {"eV_higher": 0.12, "net_spin_moment_mu_B": 0, "new_bonds_angstrom": {"Ga53–O89": 2.05, "Ga58–O205": 2.12, "Si192–O260": 1.79}}, {"eV_higher": 0.37, "net_spin_moment_mu_B": 0, "new_bonds_angstrom": {"Ga53–O89": 2.13, "Ga58–O205": 2.24, "Ga61–O126": 1.96, "O147–Si192": 2.04}, "broken_bonds_angstrom": {"Ga59–O126": 2.96, "Ga61–O270": 2.38}}]}}, {"charge": "+1", "formation_energy_eV": {"HSE06": 2.31, "HISS": 2.17, "r²SCAN": 3.36}, "in_HSE06": {"net_spin_moment_mu_B": 1, "atoms": [{"atom": "Si192", "bonds_angstrom": {"O216": 1.573, "O270": 1.581, "O242": 1.657, "O260": 1.824}, "bond_angles_degrees": [84.5, 108.2, 110.1, 110.5, 116.8, 121.9], "iao_charge": 1.77, "iao_charge_in_the_clean_stack": 1.79}, {"atom": "Ga53", "bonds_angstrom": {"O116": 1.845, "O108": 1.849, "O113": 1.859}, "bond_angles_degrees": [99.8, 108.7, 114.2], "iao_charge": 0.86, "iao_charge_in_the_clean_stack": 1.15}, {"atom": "Ga58", "bonds_angstrom": {"O222": 1.883, "O120": 1.915, "O260": 1.956, "O134": 2.004, "O205": 2.152}, "iao_charge": 1.05, "iao_charge_in_the_clean_stack": 1.16}, {"atom": "Ga59", "bonds_angstrom": {"O258": 1.789, "O125": 1.823, "O137": 1.897, "O156": 1.916}, "bond_angles_degrees": [87.5, 98.2, 105.1, 108.3, 122.9, 135.3], "iao_charge": 1.16, "iao_charge_in_the_clean_stack": 1.16}, {"atom": "O126", "bonds_angstrom": {"Ga45": 1.883, "Ga52": 1.895, "Ga61": 1.921}, "bond_angles_degrees": [112.3, 118.4, 128.4], "iao_charge": -0.77, "iao_charge_in_the_clean_stack": -0.78}, {"atom": "Ga61", "bonds_angstrom": {"O146": 1.809, "O156": 1.825, "O126": 1.921, "O238": 2.135, "O157": 2.198}, "iao_charge": 1.18, "iao_charge_in_the_clean_stack": 1.19}, {"atom": "O270", "bonds_angstrom": {"Si192": 1.581, "Ga62": 1.82}, "bond_angles_degrees": [144.1], "iao_charge": -0.87, "iao_charge_in_the_clean_stack": -0.83}], "distances_across_the_defect_angstrom": {"Ga53–Ga58": 2.96, "Si192–Ga53": 3.2, "Si192–Ga58": 3.3}, "new_bonds_angstrom": {"Ga58–O205": 2.15, "Ga61–O126": 1.92, "Ga61–O238": 2.13, "Si192–O260": 1.82}, "broken_bonds_angstrom": {"Ga59–O126": 3.02, "Ga61–O270": 3.18}, "largest_move_of_a_host_atom_angstrom": {"within 5 Å": 1.45, "beyond": 1.17}, "hirshfeld_spins": {"Ga53": 0.38, "Ga58": 0.14, "O120": 0.07}, "hyperfine_couplings_MHz": [{"atom": "Ga53", "isotope": "Ga-69", "isotropic": 2449.4, "principal_values": [2359.9, 2360.0, 2628.3]}, {"atom": "Ga58", "isotope": "Ga-69", "isotropic": 401.3, "principal_values": [377.5, 379.6, 446.7]}, {"atom": "O120", "isotope": "O-17", "isotropic": -43.5, "principal_values": [-66.0, -32.5, -31.9]}, {"atom": "O113", "isotope": "O-17", "isotropic": -43.0, "principal_values": [-62.2, -33.5, -33.2]}], "localised_orbitals": [{"eV": 1.84, "spin": "up", "filling": 1.0, "share_on_the_near_atoms": 0.91, "largest_shares": {"Ga53": 0.37, "Ga58": 0.11, "O120": 0.08, "O113": 0.06}}, {"eV": 3.87, "spin": "down", "filling": 0.0, "share_on_the_near_atoms": 0.78, "largest_shares": {"Ga53": 0.29, "Ga58": 0.11, "O120": 0.06, "O113": 0.05}}], "included_correction_for_periodic_images_eV": 0.15, "near_atoms_angstrom": {"O260": [-0.72, -0.52, 1.41], "Ga53": [0.81, 0.35, -1.53], "Ga58": [-1.79, -0.16, -0.19], "Si192": [0.9, 0.27, 1.68], "O216": [0.85, 1.78, 1.23], "O270": [2.05, -0.62, 1.06], "O120": [-1.42, -1.55, -1.45], "O205": [-1.93, 1.95, 0.23], "O116": [2.02, -1.04, -1.66], "O113": [1.59, 2.04, -1.48], "O151": [0.74, -2.97, 0.16], "Ga62": [2.4, -1.97, -0.11], "O134": [-2.41, 0.82, -1.83], "O108": [-0.07, 0.15, -3.14], "Si169": [-0.73, -0.96, 3.07], "O242": [0.68, -0.18, 3.25], "Ga49": [-0.36, -3.02, -1.44], "O222": [-3.61, -0.63, -0.07], "O156": [4.37, 1.24, 0.02], "Ga52": [-4.34, 0.51, -1.54], "O146": [4.23, -1.97, -0.11], "O137": [-4.59, 1.89, 0.04], "Ga61": [5.11, -0.42, 0.21], "Ga45": [5.06, -0.17, -2.94], "O157": [5.49, 0.28, 2.26], "O126": [6.13, -0.11, -1.39], "O238": [6.44, -1.7, 1.28], "Ga59": [-6.4, 2.44, 0.21], "O258": [-6.68, 2.92, 1.91], "O125": [-6.84, 3.13, -1.42]}}, "change of HSE06's formation energy in a cell of twice the area, eV": -0.03, "higher_forms_without_the_electronic_search": {"r²SCAN": [{"eV_higher": 0.3, "net_spin_moment_mu_B": 1, "new_bonds_angstrom": {"Ga58–O205": 2.23, "Ga61–O126": 1.92}, "broken_bonds_angstrom": {"Ga59–O126": 3.0, "Ga61–O270": 2.69}}]}}, {"charge": "0", "formation_energy_eV": {"HSE06": 5.17, "HISS": 5.6, "r²SCAN": 5.28}, "in_HSE06": {"net_spin_moment_mu_B": 0, "atoms": [{"atom": "Si192", "bonds_angstrom": {"O216": 1.579, "O242": 1.621, "O270": 1.683, "Ga53": 2.503}, "bond_angles_degrees": [92.3, 94.9, 98.4, 113.6, 119.0, 138.8], "iao_charge": 1.48, "iao_charge_in_the_clean_stack": 1.79}, {"atom": "Ga53", "bonds_angstrom": {"O108": 1.885, "O116": 1.887, "O113": 1.907, "Si192": 2.503}, "bond_angles_degrees": [94.1, 95.3, 95.6, 98.5, 114.2, 158.2], "iao_charge": 0.67, "iao_charge_in_the_clean_stack": 1.15}, {"atom": "Ga58", "bonds_angstrom": {"O260": 1.782, "O222": 1.83, "O120": 1.845, "O134": 1.998}, "bond_angles_degrees": [83.7, 83.9, 98.1, 103.9, 109.8, 165.2], "iao_charge": 1.1, "iao_charge_in_the_clean_stack": 1.16}], "distances_across_the_defect_angstrom": {"Si192–Ga53": 2.5, "Ga53–Ga58": 3.19, "Si192–Ga58": 3.49}, "new_bonds_angstrom": {"Ga53–Si192": 2.5}, "largest_move_of_a_host_atom_angstrom": {"within 5 Å": 0.3, "beyond": 0.11}, "localised_orbitals": [{"eV": 1.27, "spin": "both", "filling": 1.0, "share_on_the_near_atoms": 0.93, "largest_shares": {"Ga53": 0.25, "Si192": 0.2, "O216": 0.15, "O116": 0.06}}], "included_correction_for_periodic_images_eV": 0.0, "near_atoms_angstrom": {"Ga53": [0.82, 0.32, -1.3], "Si192": [1.04, 0.32, 1.19], "Ga58": [-2.03, -0.58, -0.18], "O242": [0.32, -0.33, 2.48], "O216": [1.25, 1.89, 1.3], "O260": [-1.75, -1.38, 1.38], "O120": [-1.47, -1.68, -1.56], "O270": [2.4, -0.68, 1.14], "O116": [2.07, -1.06, -1.59], "O205": [-1.77, 2.26, 0.28], "O134": [-2.32, 0.75, -1.65], "O113": [1.53, 2.08, -1.51], "O108": [-0.02, 0.16, -2.99], "O151": [0.72, -2.97, 0.19], "Si169": [-1.03, -1.17, 2.79], "Ga62": [2.46, -2.18, -0.16], "Ga49": [-0.32, -3.05, -1.46], "O222": [-3.86, -0.72, -0.22]}}, "change of HSE06's formation energy in a cell of twice the area, eV": 0.0, "higher_forms_without_the_electronic_search": {"r²SCAN": [{"eV_higher": 0.04, "net_spin_moment_mu_B": 0, "new_bonds_angstrom": {"Ga53–Si192": 2.5}}, {"eV_higher": 0.1, "net_spin_moment_mu_B": 0, "new_bonds_angstrom": {"Ga53–Ga58": 2.5, "Ga61–O126": 1.92, "Ga61–O238": 2.13, "Si192–O260": 1.81}, "broken_bonds_angstrom": {"Ga59–O126": 3.01, "Ga61–O270": 3.2}}]}}], "to_add_to_HSE06's_formation_energies_eV": {"with O from β-Ga₂O₃ that is in equilibrium with the element Ga": -3.27}, "agreement_of_the_functionals": {"formation_energies_of_one_sign": "2 of 3"}, "run_times": ["r²SCAN relaxation in our DFT code, 22 runs (279 to 280 atoms): 73 to 535 s each on 16 vCPUs (AMD EPYC, AMD EPYC 9755, Intel Xeon, Intel Xeon 6975P-C).", "search of the defect's forms with the learned potential PET-MAD, 2 runs (279 atoms): 421 to 469 s each on 16 vCPUs (AMD EPYC).", "r²SCAN single point with a search for lower states in our DFT code, 4 runs (279 to 280 atoms): 136 to 645 s each on 16 vCPUs (AMD EPYC, Intel Xeon).", "r²SCAN rough single points on the proposed forms in our DFT code, 3 runs (279 atoms): 30 to 581 s each on 16 vCPUs (AMD EPYC, Intel Xeon).", "relaxations with a learned potential, and not DFT, 6 runs (279 atoms): 10 to 20 s each on one shared H100.", "HSE06 relaxation in our DFT code, 4 runs (279 to 280 atoms): 521 to 1,367 s each on 16 vCPUs (AMD EPYC, Intel Xeon).", "HSE06 single point with a search for lower states in our DFT code, 4 runs (279 to 280 atoms): 974 to 1,779 s each on 32 vCPUs (AMD EPYC, Intel Xeon).", "HSE06 relaxation in our DFT code (279 atoms): 1,025 s on 32 vCPUs (AMD EPYC).", "HISS single point with a search for lower states in our DFT code, 3 runs (279 atoms): 56 to 78 s each on one H100.", "HISS single point with a search for lower states in our DFT code (280 atoms): 731 s on 32 vCPUs (AMD EPYC).", "TASK single point with a search for lower states in our DFT code, 3 runs (279 atoms): 13 to 24 s each on one H100.", "TASK single point with a search for lower states in our DFT code (280 atoms): 152 s on 16 vCPUs (AMD EPYC).", "HSE06 single point with a search for lower states in our DFT code, 3 runs (279 atoms): 43 to 224 s each on one H100.", "r²SCAN relaxation in our DFT code (280 atoms): 23 s on one H100.", "HSE06 relaxation in our DFT code, 4 runs (559 to 560 atoms): 33 to 114 s each on one H100."]}